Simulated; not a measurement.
{"formula": "Ni2B", "space_group": "I4/mcm", "property": "relaxed structure and ground state", "method": {"name": "LAK", "program": "VASP 6.6.1", "in_general": "The crystal is relaxed with density functional theory in VASP, a plane-wave PAW code, using LAK, a meta-GGA functional, with spin. DFT starts from a learned potential's guess (PET-MAD or PET-OMat) where that lies near the starting structure, and from the starting structure too where the guess goes far. A few collinear magnetic orders are tried wherever a moment survives, and the relaxation keeps the starting symmetry unless such an order lowers it. All this is at 0 K, for perfectly ordered crystals, without zero-point energy, spin–orbit coupling, a Hubbard U or long-range dispersion forces. VASP gives the energies, forces and stresses, and our own optimiser moves the atoms and the cell, with the stress corrected for the finite cutoff."}, "structure": {"cell": {"a": 4.989, "c": 4.274}, "sites": [["Ni", "8h", 0.1697, 0.6697, 0], ["B", "4a", 0, 0, 0.25]], "relaxed_in": "LAK", "starting_structure": "a measured one from the Crystallography Open Database", "before_relaxation": {"space_group": "I4/mcm", "cell": {"a": 4.991, "c": 4.247}, "sites": [["Ni", "8h", 0.1677, 0.6677, 0], ["B", "4a", 0, 0, 0.25]]}}, "values": {"volume_Å3_per_atom": 8.87, "density_g_per_cm3": 8.0, "formation_energy_eV_per_atom": -0.181, "band_gap_eV": 0.0, "magnetic_order": "none"}, "measured": ["Measured at an unlisted temperature: a = 4.991 Å and c = 4.247 Å (Havinga et al., Journal of the Less Common Metals, 1972; COD 1511265). The relaxed volume is 0.6% larger. In the measured cell, the relaxed fractional coordinates put every atom within 0.02 Å of its measured place."], "notes_on_the_results": {"notes": ["Relaxed Ni₂B: space group I4/mcm, 6 atoms in the primitive cell, 8.87 Å³ per atom, 8.00 g/cm³", "Neighbours: Ni has 4 B at 2.14 Å and 11 Ni at 2.39 to 2.73 Å. B has 2 B at 2.14 Å and 8 Ni at 2.14 Å.", "Formation energy: −0.181 eV per atom, from ferromagnetic fcc Ni (space group Fm-3m) and α-rhombohedral B (space group R-3m).", "Magnetism: no moments. No lower state came from starting with parallel spins.", "Band gap (LAK): none, so it is a metal. The density of states at the Fermi level, averaged over about 0.1 eV, is 0.61 per eV per atom."]}, "run_times": {"this_calculation": ["VASP, LAK single point, 4 runs (6 atoms): from 2.3 min (8×8×8 k-mesh, light settings) to 7.8 min (8×8×8 k-mesh, spin-polarised, light settings) on 4 vCPUs (AMD EPYC), summing to 18 min.", "The learned potential PET-OMat, finite-difference Hessian to precondition DFT's relaxation (6 atoms): 12 s on 4 vCPUs (AMD EPYC).", "VASP, LAK relaxation (6 atoms, 360 k-points, 3 steps): 7.1 min on 4 vCPUs (AMD EPYC).", "VASP, LAK single point with band energies (6 atoms, 768 k-points, bands at 216 k-points): 4.9 min on 4 vCPUs (AMD EPYC).", "Together these used 2.0 vCPU-hours."]}}